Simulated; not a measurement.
{"film": "amorphous In–Zn oxide (In:Zn = 5:1)", "defect": "one H in an oxygen vacancy", "series": "Single H atoms in oxygen vacancies in amorphous In–Zn oxide (In:Zn = 5:1), from site to site", "method": "Plane-wave PAW DFT in our DFT code, at the one k-point (¼, ¼, ¼) and at the film's own fixed lattice. r²SCAN found the structures, with the middle of a smooth cutoff at 330 eV in the searches and then at 540 eV. HSE06, DD-PBE0 and HISS are single points at those structures, at 510 eV. DD-PBE0 has 1/ε∞ = 0.244 of exact exchange, by the film's calculated ε∞, and HISS is a double range-separated hybrid. An even number of electrons was relaxed without spin, and then tested for a lower magnetic state in r²SCAN, but in the hybrids only at saddles with a narrow gap. \"HSE06, relaxed\" is no single point, but has each structure converged again in HSE06. At each charge DFT relaxed starting structures about the site, and for a full shell that stayed there a learned potential proposed more. The lowest form at the site was taken, which needn't be the lowest in the cell. Where hops were searched, it then settled, step by step, into any lower minimum that it reaches with its electrons kept, either over less than 0.2 eV or, if that minimum is no hop away, by a way no higher than its lowest hop. Values are for the settled form unless they say otherwise. Only forms with the H on metal were searched, and a hydroxyl beside trapped electrons may lie lower. Further electrons count as the defect's if a metal within 4.2 Å of the H has a good share of them, so their trap may be a new bond beside it. Some starts at −1 moved metals or an O by 1 to 3 Å to make room for one, and how fast such a form arises is unknown. The learned potential followed up only the first round of those starts, and only where that gave a new or lower form. A formation energy has the Fermi level at the conduction edge, counts O from ½O₂ and H from ½H₂ at rest, and has Kumagai and Oba's correction for a charge's images. A level (q/q′) is the Fermi level at which those charges tie. Levels are counted from the same method's conduction edge in the perfect cell, with its atoms at rest, so a negative one is in the gap and a positive one in the band. That edge is at Γ, from a 2×2×2 mesh. Electrons that spread over more than a quarter of the atoms are the band's, and give no value. Atoms' shares and charges, lengths and harmonic wavenumbers are r²SCAN's. A free energy adds the ideal gas and three modes for each atom that comes or goes, and no other change in the film's vibrations or edges. To see whether the glass itself had relaxed, each full shell's form was undone, with any missing O put back in the best of up to 25 holes. A form one hop away wasn't, and may include such a gain. It's the end of one of the lowest few hops, and others may end lower. In, Ga and Zn count as bonded to O within 2.65, 2.35 and 2.5 Å, and to H within 2.45, 2.2 and 2.25. A bond to O is broken or made if it passes that by 0.15 Å on both sides. Coordinates are in Å from the O, the vacant site, the H or the middle of two H.", "film's_making": "The film is modelled by 7 cubic, periodic and stoichiometric cells of 174 atoms, with no surface and no hydrogen of their own. A learned potential cooled each from a melt, at 30 K/ps from 1,900 to 700 K, at no pressure. Most compositions were cooled more slowly, but those like this one then tend to crystallise. 1 more of this film's cells was dropped for beginning to crystallise. r²SCAN relaxed the cells to zero pressure, though a cube keeps a shear stress of about 1 GPa, and aged them: it put a vacancy (neutral, and +2) or a proton at each O, or a hydride beside each metal atom, relaxed, undid that and relaxed again, and kept any form that was over 0.04 eV lower with no O–O or metal–metal bond. A wider search can still find lower ones. A sputtered or ALD film isn't made so, and its structure may differ.", "known_errors": "At 34 sites r²SCAN's search was repeated with twice the effort and another seed. Of their 60 forms, 49 kept their energy within 0.05 eV. Seven came out lower, by up to 0.4 eV (about 30% of r²SCAN's gap), and four higher, by up to 0.75. Forms in five compositions were relaxed again in cells eight times as large, in r²SCAN at the lower cutoff and with no new search. Some bare vacancies then gave their electrons to the band, and fell by 0.4 to 1.5 eV (30% of r²SCAN's gap or more), so the small cell can hold forms that a film wouldn't. They were all three neutral ones whose filled level lay within 0.3 eV of the conduction edge, three of 13 from there to 0.7, and seven of nine at +1 within 0.6, but none of 13 deeper forms. With electrons kept at the defect, 39 levels moved by 0.05 eV (root mean square; 4% of that gap), and 81 formation energies by 0.06, but 20 others, in which more than five atoms move over 0.5 Å, by 0.18 (15%). At the same structures, 16 r²SCAN levels differed in VASP by 0.04 eV, and 40 formation energies by 0.07 (root mean squares; 3 and 5% of the gap). From each method's conduction edge, 29 levels lay on average 0.57 eV higher in r²SCAN than in the RPA with G₀W₀'s edge, and 0.40 higher in HSE06 (19 and 14% of G₀W₀'s gap). DD-PBE0's and HISS's differed from the RPA's by 2 and 5% of it (root mean squares), though their gaps are 17% wider. Those tests were made before starts that rearrange the film were added at −1. With about twice the starts, that form's energy then stayed within 0.05 eV at 11 of 16 sites, fell at two, by up to 0.7 eV (about half of r²SCAN's gap), and rose at three, by up to 0.5. In cells eight times as large, 20 forms with two electrons trapped beside one H were relaxed again too. Five of the nine whose filled level lay over r²SCAN's conduction edge or within 0.3 eV of it gave them to the band, but none of 11 deeper ones. With their electrons kept, their levels moved by 0.05 eV (root mean square; 3% of r²SCAN's gap). ", "lab_check": "We found no measured thermodynamic level or formation energy of this defect in an amorphous film, so those and their trends with composition are unchecked. In crystalline ZnO, r²SCAN makes H on an O site a shallow donor, as is observed. Five of hydrogen's harmonic wavenumbers in crystalline ZnO and In₂O₃ were 5.3% from measured ones in r²SCAN (root mean square, with the stretches' anharmonicity taken out), which just misses our bar of 5%. This defect's two were 8% low and 5% high. HSE06's gap of amorphous InGaZnO₄ is 21% under measured ones, and DD-PBE0's and HISS's are 8 to 9% over.", "cell": {"atoms": "In60 Zn12 O102", "side_Å": 13.25, "film's_density_g/cm³": 6.63}, "site": "cell 4, site 96 (In4), an O that was chosen at random, apart from its cell's others", "that_O_in_the_perfect_film": {"its_metals_(and_how_many_O_each_has)": "In at 2.05 Å (4 O), In at 2.19 Å (6 O), In at 2.22 Å (6 O), In at 2.32 Å (6 O)", "Bader_charge_e": -1.27, "electron's_potential_energy_over_the_mean_at_O_eV": -0.32, "atoms_within_3.5_Å_xyz": "O 0.00 0.00 0.00; In -0.01 -1.44 1.46; In -0.43 -0.57 -2.07; In -0.55 1.96 0.88; In 2.17 0.49 -0.67; O 0.78 2.42 -0.67; O 0.26 -2.53 -1.35; O 2.66 -0.68 1.11; O 1.10 1.67 2.22; O -2.14 -1.73 1.25; O 1.38 0.42 -2.67; O -2.62 1.78 0.26; O -1.68 1.35 -2.47; O -2.45 -1.22 -1.95"}, "cell's_gap_eV": {"r²SCAN": 0.75, "HSE06": 1.75, "DD-PBE0": 2.38, "HISS": 2.64, "HSE06, relaxed": 1.83}, "calculated_static_permittivity_in_the_correction": 15.4, "charges": [{"charge": "+1", "starting_structures": "28", "hydrogen_is": "H on metal", "hydrogen": [{"nearest_O_Å": 2.627, "its_metals": "In at 1.78 Å (3 O), In at 2.29 Å (5 O)", "Bader_charge_e": -0.44}], "from_the_chosen_site_Å": 0.32, "film's_change": {"furthest_move": "In by 0.79 Å", "move_over_0.5_Å": "1 In", "bonds_broken": "1 In–O and 1 Zn–O", "bonds_made": "1 In–O and 1 Zn–O"}, "atoms_within_3.5_Å_xyz": "H 0.00 0.00 0.00; In 0.15 -1.31 1.20; In -0.42 2.14 0.70; O 0.86 2.30 -0.94; In 2.44 0.58 -1.11; O -2.00 -1.66 0.99; O 1.22 1.74 1.95; O 2.78 -0.52 0.67; In 0.04 -1.09 -2.78; O -2.37 1.82 -0.03; O 0.56 -2.69 -1.48; Zn -2.69 0.63 -1.59; O -2.02 -1.19 -2.20; In -2.87 0.31 1.50; O 0.15 -0.63 3.21; O 1.45 0.47 -2.96; O -1.57 1.73 2.56", "H's_wavenumbers_cm⁻¹": [1547, 692, 565], "formation_energy_eV": {"r²SCAN": 2.83, "HSE06": 2.67, "DD-PBE0": 2.96, "HISS": 3.25, "HSE06, relaxed": 2.71}, "of_which_the_images'_correction_in_r²SCAN_eV": 0.09, "a_lower_form_one_hop_away": {"hop": "from H on metal to a hydroxyl", "barrier_in_r²SCAN_eV": 1.01, "formation_energy_eV": {"r²SCAN": 2.33, "HSE06": 2.1, "DD-PBE0": 2.4, "HISS": 2.89, "HSE06, relaxed": 2.15}}, "to_add_for_a_free_energy_eV": {"for its O, against 0.2 bar of O₂": {"100 °C": -0.39}, "for its H, against 0.05 bar of H₂": {"100 °C": 0.29, "250 °C": 0.4}, "note": "Those two gases can't be in equilibrium together. In H₂, water sets a far lower potential for O, which wasn't calculated."}}, {"charge": "0", "starting_structures": "4, of which 3 gave electrons to the conduction band", "hydrogen_is": "H on metal", "hydrogen": [{"nearest_O_Å": 2.374, "its_metals": "In at 1.89 Å (5 O), In at 1.92 Å (5 O)", "Bader_charge_e": -0.44}], "trapped_electrons": {"of_the_highest_filled_level": "In with 5 O has 14% (and gains 0.27 e), In with 5 O has 11% (and gains 0.24 e)", "closest_of_those_metals": "In–In at 3.20 Å, against 3.35 in the perfect film"}, "from_the_chosen_site_Å": 1.05, "film's_change": {"furthest_move": "O by 3.06 Å", "move_over_0.5_Å": "3 O, 1 Zn and 1 In", "bonds_broken": "6 In–O and 1 Zn–O", "bonds_made": "4 In–O and 2 Zn–O"}, "trapped_electrons'_Kohn–Sham_level_eV": {"r²SCAN": 0.17, "HSE06": -0.17, "DD-PBE0": -0.75, "HISS": -0.61, "HSE06, relaxed": -0.32}, "formation_energy_eV": {"r²SCAN": 5.29, "HSE06": 5.04, "DD-PBE0": 5.07, "HISS": 5.5, "HSE06, relaxed": 5.03}}, {"charge": "−1", "starting_structures": "75, of which 56 gave electrons to the conduction band and 2 went to another place or bonding", "hydrogen_is": "H on metal", "hydrogen": [{"nearest_O_Å": 2.496, "its_metals": "In at 1.82 Å (4 O), In at 1.97 Å (5 O)", "Bader_charge_e": -0.47}], "trapped_electrons": {"of_the_highest_filled_level": "In with 3 O has 25% (and gains 0.85 e), In with 5 O has 7% (and gains 0.21 e)", "closest_of_those_metals": "In–In at 2.91 Å, against 3.14 in the perfect film"}, "from_the_chosen_site_Å": 0.87, "film's_change": {"furthest_move": "O by 1.04 Å", "move_over_0.5_Å": "1 O, 1 Zn and 1 In", "bonds_broken": "3 In–O and 2 Zn–O", "bonds_made": "1 In–O and 2 Zn–O"}, "atoms_within_3.5_Å_xyz": "H 0.00 0.00 0.00; In 0.70 -1.41 0.89; In -0.05 1.94 0.30; O -1.53 -1.87 0.61; In -2.42 0.13 1.14; O -2.06 1.70 -0.38; O 1.60 1.66 1.58; O 1.24 2.12 -1.34; In 0.37 -0.92 -2.72; O 2.80 -0.73 0.37; O -1.19 1.61 2.21; O 0.60 -0.76 2.92; Zn -2.43 0.50 -1.96; In 2.74 0.35 -1.59; O -1.72 -1.37 -2.59", "H's_wavenumbers_cm⁻¹": [1573, 858, 637], "trapped_electrons'_Kohn–Sham_level_eV": {"r²SCAN": 0.26, "HSE06": -0.18, "DD-PBE0": -0.77, "HISS": -0.6, "HSE06, relaxed": -0.42}, "formation_energy_eV": {"r²SCAN": 5.07, "HSE06": 4.51, "DD-PBE0": 4.26, "HISS": 4.41, "HSE06, relaxed": 4.44}, "of_which_the_images'_correction_in_r²SCAN_eV": 0.06, "to_add_for_a_free_energy_eV": {"for its O, against 0.2 bar of O₂": {"100 °C": -0.39}, "for its H, against 0.05 bar of H₂": {"100 °C": 0.31}, "note": "Those two gases can't be in equilibrium together. In H₂, water sets a far lower potential for O, which wasn't calculated."}}], "level_(+1/−1)_from_the_conduction_edge_eV": {"r²SCAN": 1.12, "HSE06": 0.92, "DD-PBE0": 0.65, "HISS": 0.58, "HSE06, relaxed": 0.87}, "that_level_with_the_lower_forms_one_hop_away_eV": {"r²SCAN": 1.37, "HSE06": 1.21, "DD-PBE0": 0.93, "HISS": 0.76, "HSE06, relaxed": 1.14}, "stable_charge_at_the_conduction_edge,_before_any_hop": {"r²SCAN": "+1", "HSE06": "+1", "DD-PBE0": "+1", "HISS": "+1", "HSE06, relaxed": "+1"}, "those_methods_agree_on_it": true, "formation_energy_of_this_site's_vacancy_with_no_H,_before_any_settling_elsewhere,_by_charge_eV": {"+2": {"r²SCAN": 2.72, "HSE06": 2.81, "DD-PBE0": 3.38, "HISS": 3.95}, "0": {"r²SCAN": 3.49, "HSE06": 3.21, "DD-PBE0": 3.24, "HISS": 3.74, "HSE06, relaxed": 3.21}}, "energy_of_filling_it_from_H₂,_for_each_H,_with_electrons_at_the_conduction_edge_eV": {"from charge 0 to +1": {"r²SCAN": -0.66, "HSE06": -0.54, "DD-PBE0": -0.28, "HISS": -0.49, "HSE06, relaxed": -0.5}, "from charge +2 to +1": {"r²SCAN": 0.11, "HSE06": -0.14, "DD-PBE0": -0.42, "HISS": -0.7}}, "notes": ["At charge 0, in r²SCAN, HSE06 and relaxed HSE06, the highest filled level lies over the conduction edge or within 0.6 eV of it, so in a larger cell the band may take its electrons.", "At charge −1, in r²SCAN and HSE06, the highest filled level lies over the conduction edge or within 0.3 eV of it, so in a larger cell the band may take its electrons."], "note_on_the_runs": "A run of rough relaxations has up to four, with the time of all and the steps of the longest.", "run_times": ["rough r²SCAN relaxations of a search, in our DFT code, 14 runs (174 atoms): 81 to 481 s each on 8 vCPUs (AMD EPYC).", "relaxations with a learned potential, and not DFT, 2 runs (174 atoms): 8 to 9 s each on one shared H100.", "rough r²SCAN relaxations of a search, in our DFT code, 20 runs (174 atoms): 192 to 1,495 s each on 4 vCPUs (AMD EPYC, Intel Xeon).", "r²SCAN relaxation and single point, in our DFT code, 3 runs (174 atoms): 194 to 595 s each on 8 vCPUs (AMD EPYC, Intel Xeon).", "single points in HSE06, DD-PBE0, HISS, with the search for lower states, in our DFT code, 2 runs (174 atoms): 38 to 54 s each on one H200.", "HSE06 relaxation and single point, in our DFT code, 2 runs (174 atoms): 20 to 27 s each on one H200.", "r²SCAN force constants by finite differences, in our DFT code, 3 runs (174 atoms): 188 to 924 s each on 8 vCPUs (AMD EPYC, Intel Xeon).", "single points in HSE06, DD-PBE0, HISS, with the search for lower states, in our DFT code, 2 runs (174 atoms): 55 to 99 s each on one H100.", "HSE06 relaxation and single point, in our DFT code, 2 runs (174 atoms): 25 to 46 s each on one H100.", "the molecule O₂ in each method, in our DFT code (2 atoms): 76 s on one H200.", "the molecule H₂ in each method, in our DFT code (2 atoms): 63 s on one H200.", "rough r²SCAN relaxations of a search, in our DFT code (174 atoms): 12 s on one H200.", "r²SCAN relaxation and single point, in our DFT code (174 atoms): 16 s on one H200.", "single points in r²SCAN, HSE06, DD-PBE0, HISS, with the search for lower states, in our DFT code (174 atoms): 130 s on one H200.", "single points in HSE06, with the search for lower states, in our DFT code (174 atoms): 44 s on one H200."]}